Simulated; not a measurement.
{"formula": "DyAl3(BO3)4", "space_group": "R32", "property": "infrared spectrum", "method": {"name": "r²SCAN, from the harmonic vibrations at Γ and the Born charges", "program": "our DFT code", "known_error": "In our tests of r²SCAN on 200 measured infrared and Raman lines of 41 crystals, half of the frequencies were within 1.6% and nine in ten within 7%, soft ones worst, but no intensity was compared with a measurement; none of those tests used our PAW files with 4f in the core."}, "notes": ["By symmetry, the optical modes are 7A1, seen in Raman spectra alone; 12A2, seen in infrared spectra alone; and 19E, seen in both Raman and infrared spectra.", "Only a few kinds of bond are examined in naming a mode's motion, so it may also stretch others.", "The lines are at their harmonic, transverse frequencies. Stability away from Γ wasn't calculated. Intensities are areas, averaged over directions and for a mole of the formula as it's written. A relative one has the largest as 100, and is null where symmetry forbids the line. Brackets give the direction of the field that is absorbed. Only the main shares of the kinetic energy are given.", "The remaining notes are on the crystal's structure and ground state.", "Dy is calculated as trivalent, with its 4f electrons held in the core, so their moment and levels are left out. Its PAW file is pslibrary's, regenerated with an added f projector that was set by agreement with VASP.", "The gap in r²SCAN is usually too narrow, but the 4f levels that are left out, above all Pr's and Tb's, can really lie inside a wide gap, and make the real one narrower still."], "structure": {"cell": {"a": 9.283, "c": 7.219}, "sites": [["Dy", "3a", 0, 0, 0], ["Al", "9d", 0.5557, 0, 0], ["B", "3b", 0, 0, 0.5], ["B", "9e", 0.4431, 0, 0.5], ["O", "9e", 0.5914, 0, 0.5], ["O", "9e", 0.8512, 0, 0.5], ["O", "18f", 0.0331, 0.2169, 0.1879]], "relaxed_in": "r²SCAN", "starting_structure": "a measured one from the Crystallography Open Database"}, "values": {"infrared_active_lines": 31, "strongest_line_cm-1": 1261, "its_intensity_km_per_mol": 5066, "total_intensity_km_per_mol": 17805, "highest_polar_longitudinal_frequency_cm-1": 1468, "lines": [{"frequency_cm-1": 69, "symmetry": "A2 (∥ c)", "relative_intensity": 1, "raman_active": false, "kinetic_energy": "Dy 45%, O 44%"}, {"frequency_cm-1": 104, "symmetry": "E (⊥ c)", "relative_intensity": 4, "raman_active": true, "kinetic_energy": "Dy 56%, O 29%"}, {"frequency_cm-1": 220, "symmetry": "A2 (∥ c)", "relative_intensity": 0, "raman_active": false, "kinetic_energy": "O 88%", "motion": "turns BO₃ groups"}, {"frequency_cm-1": 229, "symmetry": "E (⊥ c)", "relative_intensity": 0, "raman_active": true, "kinetic_energy": "O 75%", "motion": "shifts BO₃ groups"}, {"frequency_cm-1": 243, "symmetry": "A2 (∥ c)", "relative_intensity": 0, "raman_active": false, "kinetic_energy": "O 76%, Dy 16%", "motion": "turns BO₃ groups"}, {"frequency_cm-1": 260, "symmetry": "E (⊥ c)", "relative_intensity": 0, "raman_active": true, "kinetic_energy": "O 73%, Al 17%"}, {"frequency_cm-1": 263, "symmetry": "A1", "relative_intensity": null, "raman_active": true, "kinetic_energy": "O 60%, Al 26%", "motion": "shifts BO₃ groups"}, {"frequency_cm-1": 294, "symmetry": "A2 (∥ c)", "relative_intensity": 6, "raman_active": false, "kinetic_energy": "O 48%, Al 38%"}, {"frequency_cm-1": 304, "symmetry": "E (⊥ c)", "relative_intensity": 0, "raman_active": true, "kinetic_energy": "O 66%, Al 23%"}, {"frequency_cm-1": 328, "symmetry": "A2 (∥ c)", "relative_intensity": 0, "raman_active": false, "kinetic_energy": "O 70%, Al 22%"}, {"frequency_cm-1": 339, "symmetry": "E (⊥ c)", "relative_intensity": 7, "raman_active": true, "kinetic_energy": "O 86%", "motion": "turns BO₃ groups"}, {"frequency_cm-1": 376, "symmetry": "E (⊥ c)", "relative_intensity": 11, "raman_active": true, "kinetic_energy": "O 69%, Al 27%", "motion": "turns BO₃ groups"}, {"frequency_cm-1": 383, "symmetry": "A2 (∥ c)", "relative_intensity": 12, "raman_active": false, "kinetic_energy": "O 49%, Al 39%"}, {"frequency_cm-1": 392, "symmetry": "A1", "relative_intensity": null, "raman_active": true, "kinetic_energy": "O 64%, Al 35%"}, {"frequency_cm-1": 400, "symmetry": "E (⊥ c)", "relative_intensity": 2, "raman_active": true, "kinetic_energy": "O 61%, Al 25%"}, {"frequency_cm-1": 422, "symmetry": "E (⊥ c)", "relative_intensity": 2, "raman_active": true, "kinetic_energy": "O 79%"}, {"frequency_cm-1": 458, "symmetry": "A2 (∥ c)", "relative_intensity": 6, "raman_active": false, "kinetic_energy": "O 60%, Al 24%, B 17%", "motion": "stretches Al–O"}, {"frequency_cm-1": 483, "symmetry": "E (⊥ c)", "relative_intensity": 0, "raman_active": true, "kinetic_energy": "O 50%, Al 37%", "motion": "stretches Al–O"}, {"frequency_cm-1": 491, "symmetry": "A2 (∥ c)", "relative_intensity": 4, "raman_active": false, "kinetic_energy": "O 55%, Al 30%", "motion": "stretches Al–O"}, {"frequency_cm-1": 494, "symmetry": "E (⊥ c)", "relative_intensity": 68, "raman_active": true, "kinetic_energy": "Al 51%, O 45%", "motion": "stretches Al–O"}, {"frequency_cm-1": 532, "symmetry": "E (⊥ c)", "relative_intensity": 5, "raman_active": true, "kinetic_energy": "O 58%, Al 39%", "motion": "stretches Al–O"}, {"frequency_cm-1": 559, "symmetry": "A1", "relative_intensity": null, "raman_active": true, "kinetic_energy": "O 62%, Al 33%", "motion": "stretches Al–O"}, {"frequency_cm-1": 613, "symmetry": "E (⊥ c)", "relative_intensity": 1, "raman_active": true, "kinetic_energy": "O 80%", "motion": "bends BO₃ groups"}, {"frequency_cm-1": 665, "symmetry": "A2 (∥ c)", "relative_intensity": 2, "raman_active": false, "kinetic_energy": "O 73%, B 22%", "motion": "bends BO₃ groups"}, {"frequency_cm-1": 674, "symmetry": "A1", "relative_intensity": null, "raman_active": true, "kinetic_energy": "O 89%", "motion": "bends BO₃ groups"}, {"frequency_cm-1": 676, "symmetry": "E (⊥ c)", "relative_intensity": 0, "raman_active": true, "kinetic_energy": "O 79%, B 18%", "motion": "bends BO₃ groups"}, {"frequency_cm-1": 680, "symmetry": "A2 (∥ c)", "relative_intensity": 28, "raman_active": false, "kinetic_energy": "B 60%, O 37%", "motion": "bends BO₃ groups"}, {"frequency_cm-1": 707, "symmetry": "E (⊥ c)", "relative_intensity": 2, "raman_active": true, "kinetic_energy": "O 77%, B 20%", "motion": "bends BO₃ groups"}, {"frequency_cm-1": 758, "symmetry": "E (⊥ c)", "relative_intensity": 5, "raman_active": true, "kinetic_energy": "O 50%, B 48%", "motion": "bends BO₃ groups"}, {"frequency_cm-1": 771, "symmetry": "A2 (∥ c)", "relative_intensity": 7, "raman_active": false, "kinetic_energy": "B 66%, O 33%", "motion": "bends BO₃ groups"}, {"frequency_cm-1": 971, "symmetry": "A1", "relative_intensity": null, "raman_active": true, "kinetic_energy": "O 99%", "motion": "stretches B–O symmetrically"}, {"frequency_cm-1": 996, "symmetry": "E (⊥ c)", "relative_intensity": 2, "raman_active": true, "kinetic_energy": "O 98%", "motion": "stretches B–O symmetrically"}, {"frequency_cm-1": 1023, "symmetry": "A1", "relative_intensity": null, "raman_active": true, "kinetic_energy": "O 98%", "motion": "stretches B–O symmetrically"}, {"frequency_cm-1": 1261, "symmetry": "E (⊥ c)", "relative_intensity": 100, "raman_active": true, "kinetic_energy": "B 74%, O 25%", "motion": "stretches B–O antisymmetrically"}, {"frequency_cm-1": 1296, "symmetry": "E (⊥ c)", "relative_intensity": 19, "raman_active": true, "kinetic_energy": "B 68%, O 31%", "motion": "stretches B–O antisymmetrically"}, {"frequency_cm-1": 1307, "symmetry": "A1", "relative_intensity": null, "raman_active": true, "kinetic_energy": "B 71%, O 28%", "motion": "stretches B–O antisymmetrically"}, {"frequency_cm-1": 1335, "symmetry": "A2 (∥ c)", "relative_intensity": 0, "raman_active": false, "kinetic_energy": "B 72%, O 28%", "motion": "stretches B–O antisymmetrically"}, {"frequency_cm-1": 1351, "symmetry": "E (⊥ c)", "relative_intensity": 57, "raman_active": true, "kinetic_energy": "B 72%, O 28%", "motion": "stretches B–O antisymmetrically"}]}, "ground_state": {"method": "r²SCAN", "program": "our DFT code", "energy_above_hull_meV_per_atom": 0, "magnetic_order_without_4f_moments": "none"}, "notes_on_the_results": {"notes": ["The Born charges, as means over directions and each element's atoms, are 3.80 for Dy, 3.21 for Al, 2.23 for B and −1.86 for O. A line's dipole needn't follow from the mean Born charges, since their principal values run from 1.12 to 2.95 for B and from −2.58 to −1.21 for O."]}, "run_times": {"this_property": ["Our DFT code, r²SCAN DFPT Γ-point phonons, permittivity and Born charges with their ground state (20 atoms, 4×4×4 k-mesh): 4.3 min on 16 vCPUs (AMD EPYC)."]}}